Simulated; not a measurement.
{"formula": "Y4N2SeS2", "space_group": "C2/m", "property": "effective masses", "method": {"name": "r²SCAN without spin–orbit coupling or phonons, as the bare bands' conductivity masses, averaged over each edge's carriers at 300 K", "program": "The DFT code and BoltzTraP2 26.3.1", "known_error": "In our tests against HSE06 with spin–orbit coupling, r²SCAN's mean masses were 8% off for the electrons of 12 semiconductors and 13% off for the holes of nine, which were mostly too light."}, "notes": ["A carrier's mass is the harmonic mean over directions.", "The distance to the next band is the least at one k-point, among the states within 0.1 eV of the edge.", "Coordinates of k are in the reciprocal axes of the conventional cell.", "The remaining notes are on the crystal's structure and ground state.", "The gap in r²SCAN is typically 20 to 30% too narrow, by our tests."], "values": {"electron_mass_mₑ": 1.1, "electron_masses_by_direction_mₑ": {"along b": 0.48, "at 19° from a": 1.8, "at 19° from the normal to the ab plane": 4.8}, "electron_density_of_states_mass_mₑ": 1.7, "effective_density_of_conduction_states_at_300_K_per_cm3": 5.7e+19, "conduction_bottom_at": "zone-boundary point k = (1, 0, 0)", "distance_to_the_next_conduction_band_eV": 0.81, "hole_mass_mₑ": 0.69, "hole_masses_by_direction_mₑ": {"at 9° from the normal to the ab plane": 0.31, "along b": 1.3, "at 9° from a": 2.9}, "hole_density_of_states_mass_mₑ": 0.98, "effective_density_of_valence_states_at_300_K_per_cm3": 2.4e+19, "valence_top_at": "zone-boundary point k = (1, 0, −0.5)", "distance_to_the_next_valence_band_eV": 0.74}, "structure": {"cell": {"a": 12.991, "b": 3.854, "c": 10.015, "beta": 128.26}, "sites": [["Y", "4i", 0.2411, 0, 0.3551], ["Y", "4i", 0.4378, 0, 0.1547], ["N", "4i", 0.3563, 0, 0.6364], ["Se", "2a", 0, 0, 0], ["S", "4i", 0.1746, 0, 0.7822]], "relaxed_in": "r²SCAN", "starting_structure": "a calculated one, made by putting other elements into a structure from the Materials Project or the Crystallography Open Database and relaxing it with the learned potential PET-OMat"}, "ground_state": {"method": "r²SCAN", "program": "dft", "energy_above_hull_meV_per_atom": 19, "magnetic_order": "none"}, "run_times": {"this_property": ["r²SCAN single point with band energies (9 atoms, 48 k-points, bands at 88 k-points): 10 s on 4 vCPUs (AMD EPYC).", "r²SCAN single point with band energies, 4 runs (9 atoms, 48 k-points): from 11 s (bands at 257 k-points) to 12 s (bands at 320 k-points) on 16 vCPUs (AMD EPYC), summing to 47 s.", "BoltzTraP2, band interpolation and Boltzmann transport (9 atoms, 2 bands, 574 irreducible k-points): 5 s on 4 vCPUs (AMD EPYC).", "Together these used 14 vCPU-minutes."]}}